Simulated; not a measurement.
{"formula": "KCdNpCl6", "space_group": "P-31c", "property": "Bader charges", "method": {"name": "r²SCAN+U (U = 1 eV on Np), with Bader's analysis of the density", "program": "our DFT code", "known_error": "In our tests on over 100 crystals, our DFT code's and VASP's mean charges of an element differed by 0.01 e in the median, and by about 0.3 e at most, in perchlorates, where our DFT code's match a calculation with all the electrons."}, "notes": ["A Bader charge is not an oxidation state: in a salt it's usually smaller, and in an alloy it also counts how the atoms share the space.", "Our own script averages the atoms' charges, and gives any maximum of the density on a bond between two like atoms of a non-metal or metalloid to those atoms.", "The values leave out spin–orbit coupling.", "The remaining notes are on the crystal's structure and ground state.", "The ground state's moments on neptunium are the spins alone, without the orbital moments that spin–orbit coupling brings. The real moments on neptunium, and their order, may be quite different, or they may vanish.", "With spin–orbit coupling a gap in r²SCAN+U is usually too narrow, so it needn't be nearer the real one than the gap without.", "r²SCAN+U can choose the wrong magnetic order, or give one to a crystal that really has none."], "caution": "The crystal's structure or ground state is in some doubt; see the notes after the results.", "values": {"mean_charges_e": {"K": 0.89, "Cd": 1.24, "Np": 2.13, "Cl": -0.71}, "mean_basin_volumes_Å3": {"K": 22.6, "Cd": 15.9, "Np": 21.6, "Cl": 35.9}}, "structure": {"cell": {"a": 7.071, "c": 13.266}, "sites": [["K", "2b", 0, 0, 0], ["Cd", "2c", "1/3", "2/3", 0.25], ["Np", "2d", "2/3", "1/3", 0.25], ["Cl", "12i", 0.0134, 0.3713, 0.1372]], "relaxed_in": "r²SCAN+U (U = 1 eV on Np)", "starting_structure": "a calculated one from the Alexandria database"}, "ground_state": {"method": "r²SCAN+U", "program": "our DFT code", "energy_above_hull_meV_per_atom": 49, "magnetic_order": "ferromagnetic", "kind_of_order_is_decided_in_this_method": false}, "notes_on_the_results": {"notes": ["The basins leave out 4% of the cell, where the density is under 0.001 electrons per bohr³.", "The remaining notes are on the crystal's structure and ground state.", "The magnetic order is undecided, since the lowest states are too close to rank with confidence. The spins lie 7.1 Å or more apart and hardly couple, so they would be paramagnetic at all but the lowest temperatures."]}, "run_times": {"this_property": ["Our DFT code, r²SCAN+U single point with Bader charges (18 atoms, 75 k-points, spin-polarised): 34 s on 16 vCPUs (Intel Xeon)."]}}